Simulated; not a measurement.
{"formula": "Sr2VWO6", "space_group": "C2/m", "property": "altermagnetism and spin splitting", "method": {"name": "r²SCAN+U (U = 1 eV on V and 3 eV on W)", "program": "dft", "known_error": "Its classing of a given order agreed with a second analysis for all 137 antiferromagnets in our tests, so it is as sure as the calculated order and structure."}, "notes": ["In the calculated order, spins are parallel out to 3.93 Å, and opposed in all of the V–W pairs at 3.99 Å and in none of the V–V pairs at 5.56 Å. The real crystal's pattern can be another.", "The values leave out spin–orbit coupling.", "The remaining notes are on the crystal's structure and ground state.", "The crystal's structure is within 0.1 Å of space group I4/m.", "The gap in r²SCAN+U may be too narrow, but a U on Mo or W can also open a gap in a crystal that is really a metal.", "The magnetic orders were compared without spin–orbit coupling, which is strong on W, and can change which is lowest.", "r²SCAN+U can choose the wrong magnetic order, or give one to a crystal that really has none."], "caution": "The crystal's structure or ground state is in some doubt; see the notes after the results.", "structure": {"cell": {"a": 7.858, "b": 7.977, "c": 5.561, "beta": 135.04}, "sites": [["Sr", "4g", 0, 0.2512, 0], ["V", "2c", 0, 0, 0.5], ["W", "2d", 0, 0.5, 0.5], ["O", "4h", 0, 0.2497, 0.5], ["O", "4i", 0.2294, 0, 0.4409], ["O", "4i", 0.2794, 0, 0.998]], "relaxed_in": "r²SCAN+U (U = 1 eV on V and 3 eV on W)", "starting_structure": "a calculated one from the Alexandria database"}, "values": {"is_altermagnet": false, "largest_spin_moment_within_a_sphere_μB": 1.49}, "ground_state": {"method": "r²SCAN+U", "program": "dft", "energy_above_hull_meV_per_atom": 0, "magnetic_order": "antiferromagnetic"}, "notes_on_the_results": {"notes": ["It isn't an altermagnet, since a translation takes one spin's atoms to the other's, which makes the two spins' bands the same at every k-point. None of the orders that were searched is one.", "The remaining notes are on the crystal's structure and ground state.", "The lowest calculated mixture of competing phases rests on the fitted energy of W, with which that metal's compounds are usually off by 0.1 eV for each of its atoms, and seldom by over 0.3. Alloys and other metal-rich compounds of W are left out in r²SCAN+U, and one of them might lower the mixture."]}}